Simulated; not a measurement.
{"material": "monolayer ZrSe₃ on Mg(10-10)", "family": "contacts to monolayer semiconductors", "design": {"channel": "ZrSe3", "contact": "Mg", "face": "(10-10)"}, "system": "monolayer ZrSe₃ on Mg(10-10)", "channel": "ZrSe₃", "contact": "Mg", "contact_structure": "hcp", "contact_face": "(10-10)", "method": "One unstrained sheet on a slab of the contact, relaxed in r²SCAN+rVV10 by our DFT code, with 0.1 eV of Gaussian smearing, from a structure that the learned potential PET-MAD had chosen and relaxed. The Fermi level and the electrostatic potential are from r²SCAN+rVV10 single points in our DFT code. The work of separation is from r²SCAN+rVV10 single points on the whole and its two parts, in our DFT code. The free sheet's HSE06 band edges, from our DFT code, with corrections for spin–orbit coupling and the k-mesh from r²SCAN+rVV10 in VASP 6.6.1 (our patched build), are placed by the electrostatic potential at the sheet's innermost atoms. The values are the cells' weighted mean. The sheet can shift the work function even of this contact's underside, so that is taken from a single point on each bare slab, with the contact's atoms left in place, in r²SCAN+rVV10 in our DFT code. The change in the vacuum level is counted from that bare underside too, so it includes any change that the sheet makes by moving the contact's top atoms.", "check_against_measurements": {"summary": "Against published spectra of 18 monolayers on clean conductors (such as those of Bruix et al.), hole barriers were 0.20 eV off (root mean square, and 0.64 at worst), and the change from one channel to another 0.13 eV off, while three monolayer transistors' electron barriers (Xing et al. and Liu et al.) were 0.16 to 0.63 eV under the calculated ones. The change from one contact to another is much less sure: in those spectra it was 0.23 eV off, no better than predicting no change (0.20), and in devices, mostly of thicker flakes that were calculated as one sheet, it was 0.34 eV off against 0.42, a gain that rests on one laboratory's series, with only 5 of 14 large calculated changes measured at half their size or more. One more measured contact gave no result, as its relaxation didn't settle. A later comparison, with one spectrum each of MoSSe, WSSe, PtTe₂, phosphorene, arsenene and PbI₂ (such as that of Sakano et al.), was worse: their hole barriers were 0.38 eV off (0.73 for phosphorene), and a change of channel 0.41 eV, against 0.73 for predicting none. Beyond those, only the dichalcogenides of Mo and W, PtSe₂, InSe and GaSe were compared. The other properties, the metallic compounds and most of the other contacts weren't.", "properties": {"electron barrier": {"bar": "missed, with an error of 0.23 eV in a change of contact in spectra, against 0.20 for predicting no change, though it met the bar in devices and, over all the spectra, for a change of channel", "least_change_taken_as_resolved": "0.45 eV"}, "hole barrier": {"bar": "missed, with an error of 0.23 eV in a change of contact in spectra, against 0.20 for predicting no change, though it met the bar in devices and, over all the spectra, for a change of channel", "least_change_taken_as_resolved": "0.45 eV"}}, "failed": {"a barrier's change between two contacts, against spectra": "an error in a change of 0.23 eV, against a bar of 0.40 and 0.20 for predicting no change, though it beat that against devices"}}, "limits": "This is an ideal, clean and static contact to an undoped sheet, unlike a metal that is evaporated straight onto one. The free sheet's edges are moved rigidly, which leaves out the contact's screening of the gap and the mixing of their states. Barriers read from transistors can be far lower. Only pure Fe, Co and Ni have spin, and no charge density wave is looked for, though a contact's free top layer can relax into one. A thin slab's work function and the change in its vacuum level swing with its thickness, and the sheet can settle differently on each slab. Here the two slabs' changes are 0.09 eV apart (2.3% of the work function).", "caution": "Some of these results are doubtful; see the notes after them.", "definitions": "The electron barrier is the sheet's conduction edge less the Fermi level, and the hole barrier the Fermi level less its valence edge. The spacing is between the two facing planes of atoms. The work of separation parts the two without letting either relax.", "free_sheet": {"structure": "ZrSe₃ type", "lattice_A": [3.761, 5.448], "ionisation_energy_eV": 5.752, "electron_affinity_eV": 4.528}, "values": {"electron_barrier_eV": 0.206, "hole_barrier_eV": 1.018, "work_function_of_slab_underside_eV": 3.663, "vacuum_level_change_on_adding_sheet_eV": 1.33, "rigid_work_of_separation_J_per_m2": 1.347, "spacing_between_outer_planes_A": 2.236}, "cells": [{"contact_thickness": "8 planes", "contact_strains": [0.0041, -0.0289], "area_A2": 143.44, "weight": 0.5, "values": {"electron_barrier_eV": 0.211, "hole_barrier_eV": 1.013, "work_function_of_slab_underside_eV": 3.607, "vacuum_level_change_on_adding_sheet_eV": 1.373, "rigid_work_of_separation_J_per_m2": 1.318, "spacing_between_outer_planes_A": 2.249}, "largest_force_eV_per_A": 0.039, "structure_from_learned_potential": {"cell_A": [[-7.522, 5.448, 0.0], [-11.283, -10.897, 0.0], [0.0, 0.0, 31.668]], "symbols": ["Zr", "Zr", "Se", "Se", "Se", "Se", "Se", "Se", "Zr", "Zr", "Se", "Se", "Se", "Se", "Se", "Se", "Zr", "Zr", "Se", "Se", "Se", "Se", "Se", "Se", "Zr", "Zr", "Se", "Se", "Se", "Se", "Se", "Se", "Zr", "Zr", "Se", "Se", "Se", "Se", "Se", "Se", "Zr", "Zr", "Se", "Se", "Se", "Se", "Se", "Se", "Zr", "Zr", "Se", "Se", "Se", "Se", "Se", "Se", "Mg", "Mg", "Mg", "Mg", "Mg", "Mg", "Mg", "Mg", "Mg", "Mg", "Mg", "Mg", "Mg", "Mg", "Mg", "Mg", "Mg", "Mg", "Mg", "Mg", "Mg", "Mg", "Mg", "Mg", "Mg", "Mg", "Mg", "Mg", "Mg", "Mg", "Mg", "Mg", "Mg", "Mg", "Mg", "Mg", "Mg", "Mg", "Mg", "Mg", "Mg", "Mg", "Mg", "Mg", "Mg", "Mg", "Mg", "Mg", "Mg", "Mg", "Mg", "Mg", "Mg", "Mg", "Mg", "Mg", "Mg", "Mg", "Mg", "Mg", "Mg", "Mg", "Mg", "Mg", "Mg", "Mg", "Mg", "Mg", "Mg", "Mg", "Mg", "Mg"], "positions_A": [[-16.696, -6.609, 22.977], [-14.791, -3.89, 19.973], [-16.72, -5.288, 18.305], [-14.82, -5.44, 24.617], [-16.67, -2.589, 18.407], [-14.828, -2.366, 24.614], [-16.689, -3.895, 21.925], [-14.809, -1.162, 21.038], [-12.937, -6.613, 22.992], [-11.051, -3.901, 19.998], [-12.901, -5.19, 18.282], [-11.064, -5.445, 24.626], [-12.904, -2.391, 18.537], [-11.063, -2.364, 24.643], [-12.935, -3.887, 21.955], [-11.041, -1.176, 21.057], [-12.934, -1.167, 23.031], [-11.048, 1.53, 20.036], [-12.902, 0.248, 18.37], [-11.057, -0.001, 24.668], [-12.933, 2.969, 18.57], [-11.046, 3.098, 24.629], [-12.933, 1.559, 21.993], [-11.043, 4.282, 21.039], [-9.182, -6.617, 23.002], [-7.284, -3.905, 20.017], [-9.149, -5.336, 18.432], [-7.308, -5.452, 24.648], [-9.153, -2.651, 18.342], [-7.282, -2.36, 24.641], [-9.176, -3.901, 21.971], [-7.3, -1.174, 21.057], [-9.171, -1.172, 23.046], [-7.318, 1.527, 20.002], [-9.17, 0.038, 18.478], [-7.285, 0.004, 24.665], [-9.211, 2.822, 18.351], [-7.277, 3.1, 24.608], [-9.168, 1.545, 21.99], [-7.315, 4.272, 21.001], [-5.406, -1.163, 23.028], [-3.527, 1.537, 20.014], [-5.436, 0.238, 18.374], [-3.521, 0.014, 24.653], [-5.426, 2.866, 18.49], [-3.538, 3.094, 24.584], [-5.416, 1.561, 21.963], [-3.522, 4.296, 20.991], [-1.646, -1.162, 23.018], [0.226, 1.526, 19.97], [-1.687, 0.142, 18.366], [0.246, 0.015, 24.623], [-1.644, 2.911, 18.449], [0.22, 3.088, 24.605], [-1.636, 1.551, 21.955], [0.221, 4.276, 21.007], [0.055, 0.042, 16.301], [-2.486, 1.791, 16.234], [-5.448, -2.427, 16.025], [-8.385, -6.684, 16.172], [-4.993, 3.672, 16.078], [-7.943, -0.596, 16.202], [-10.873, -4.853, 16.363], [-10.436, 1.24, 16.407], [-13.39, -3.092, 16.128], [-7.732, 2.462, 15.248], [-2.731, -1.209, 15.232], [-5.639, -5.445, 15.374], [-16.098, -4.236, 15.285], [-5.237, 0.61, 15.384], [-8.17, -3.617, 15.266], [-11.084, -7.863, 15.2], [-10.686, -1.828, 15.222], [-13.572, -6.055, 15.272], [-6.268, 4.54, 13.48], [-1.254, 0.908, 13.48], [-4.179, -3.33, 13.48], [-14.626, -2.119, 13.48], [-3.761, 2.724, 13.48], [-6.686, -1.513, 13.48], [-9.612, -5.751, 13.48], [-9.194, 0.303, 13.48], [-12.119, -3.935, 13.48], [-6.477, 1.513, 12.501], [-8.985, 3.33, 12.501], [-11.91, -0.908, 12.501], [-14.835, -5.146, 12.501], [-3.97, -0.303, 12.501], [-6.895, -4.54, 12.501], [-9.821, -8.778, 12.501], [-9.403, -2.724, 12.501], [-12.328, -6.962, 12.501], [-5.015, 3.632, 10.666], [0.0, 0.0, 10.666], [-10.447, 1.211, 10.666], [-13.373, -3.027, 10.666], [-2.507, 1.816, 10.666], [-5.433, -2.421, 10.666], [-8.358, -6.659, 10.666], [-7.94, -0.605, 10.666], [-10.865, -4.843, 10.666], [-5.224, 0.605, 9.736], [-7.731, 2.422, 9.736], [-10.656, -1.816, 9.736], [-13.582, -6.054, 9.736], [-2.716, -1.211, 9.736], [-5.642, -5.448, 9.736], [-16.089, -4.238, 9.736], [-8.149, -3.632, 9.736], [-11.074, -7.87, 9.736], [-3.761, 2.724, 7.841], [-6.268, 4.54, 7.841], [-9.194, 0.303, 7.841], [-12.119, -3.935, 7.841], [-1.254, 0.908, 7.841], [-4.179, -3.33, 7.841], [-14.626, -2.119, 7.841], [-6.686, -1.513, 7.841], [-9.612, -5.751, 7.841], [-3.97, -0.303, 7.0], [-6.477, 1.513, 7.0], [-9.403, -2.724, 7.0], [-12.328, -6.962, 7.0], [-8.985, 3.33, 7.0], [-11.91, -0.908, 7.0], [-14.835, -5.146, 7.0], [-6.895, -4.54, 7.0], [-9.821, -8.778, 7.0]]}, "structure_after_dft": {"cell_A": [[-7.522, 5.448, 0.0], [-11.283, -10.897, 0.0], [0.0, 0.0, 31.668]], "symbols": ["Zr", "Zr", "Se", "Se", "Se", "Se", "Se", "Se", "Zr", "Zr", "Se", "Se", "Se", "Se", "Se", "Se", "Zr", "Zr", "Se", "Se", "Se", "Se", "Se", "Se", "Zr", "Zr", "Se", "Se", "Se", "Se", "Se", "Se", "Zr", "Zr", "Se", "Se", "Se", "Se", "Se", "Se", "Zr", "Zr", "Se", "Se", "Se", "Se", "Se", "Se", "Zr", "Zr", "Se", "Se", "Se", "Se", "Se", "Se", "Mg", "Mg", "Mg", "Mg", "Mg", "Mg", "Mg", "Mg", "Mg", "Mg", "Mg", "Mg", "Mg", "Mg", "Mg", "Mg", "Mg", "Mg", "Mg", "Mg", "Mg", "Mg", "Mg", "Mg", "Mg", "Mg", "Mg", "Mg", "Mg", "Mg", "Mg", "Mg", "Mg", "Mg", "Mg", "Mg", "Mg", "Mg", "Mg", "Mg", "Mg", "Mg", "Mg", "Mg", "Mg", "Mg", "Mg", "Mg", "Mg", "Mg", "Mg", "Mg", "Mg", "Mg", "Mg", "Mg", "Mg", "Mg", "Mg", "Mg", "Mg", "Mg", "Mg", "Mg", "Mg", "Mg", "Mg", "Mg", "Mg", "Mg", "Mg", "Mg"], "positions_A": [[-16.706, -6.605, 23.042], [-14.815, -3.9, 20.049], [-16.727, -5.241, 18.451], [-14.826, -5.412, 24.65], [-16.695, -2.602, 18.478], [-14.832, -2.362, 24.663], [-16.706, -3.887, 22.017], [-14.824, -1.16, 21.078], [-12.944, -6.609, 23.05], [-11.057, -3.892, 20.075], [-12.909, -5.214, 18.416], [-11.067, -5.416, 24.652], [-12.922, -2.448, 18.6], [-11.072, -2.363, 24.681], [-12.946, -3.885, 22.034], [-11.056, -1.17, 21.1], [-12.948, -1.162, 23.071], [-11.068, 1.545, 20.1], [-12.914, 0.27, 18.46], [-11.071, 0.029, 24.681], [-12.938, 2.988, 18.617], [-11.059, 3.091, 24.674], [-12.95, 1.568, 22.053], [-11.051, 4.283, 21.089], [-9.186, -6.613, 23.056], [-7.299, -3.89, 20.055], [-9.167, -5.309, 18.511], [-7.312, -5.418, 24.667], [-9.172, -2.606, 18.449], [-7.293, -2.359, 24.682], [-9.179, -3.895, 22.044], [-7.311, -1.17, 21.1], [-9.183, -1.168, 23.089], [-7.313, 1.539, 20.067], [-9.178, 0.08, 18.553], [-7.297, 0.033, 24.681], [-9.205, 2.816, 18.45], [-7.289, 3.094, 24.662], [-9.179, 1.546, 22.059], [-7.321, 4.275, 21.065], [-5.417, -1.158, 23.073], [-3.54, 1.544, 20.064], [-5.438, 0.23, 18.486], [-3.534, 0.034, 24.676], [-5.437, 2.897, 18.562], [-3.544, 3.094, 24.645], [-5.417, 1.566, 22.038], [-3.536, 4.294, 21.058], [-1.657, -1.165, 23.07], [0.2, 1.551, 20.052], [-1.675, 0.153, 18.463], [0.23, 0.037, 24.655], [-1.654, 2.948, 18.522], [0.214, 3.089, 24.658], [-1.66, 1.555, 22.034], [0.219, 4.279, 21.066], [0.053, 0.039, 16.358], [-2.472, 1.796, 16.278], [-5.436, -2.434, 16.056], [-8.387, -6.682, 16.232], [-4.989, 3.663, 16.122], [-7.937, -0.602, 16.256], [-10.892, -4.862, 16.413], [-10.424, 1.247, 16.411], [-13.386, -3.079, 16.141], [-7.722, 2.454, 15.22], [-2.712, -1.205, 15.198], [-5.636, -5.447, 15.349], [-16.095, -4.241, 15.227], [-5.224, 0.605, 15.341], [-8.169, -3.627, 15.234], [-11.08, -7.867, 15.187], [-10.675, -1.829, 15.2], [-13.569, -6.054, 15.227], [-6.268, 4.54, 13.456], [-1.254, 0.908, 13.456], [-4.179, -3.33, 13.456], [-14.626, -2.119, 13.456], [-3.761, 2.724, 13.456], [-6.686, -1.513, 13.456], [-9.612, -5.751, 13.456], [-9.194, 0.303, 13.456], [-12.119, -3.935, 13.456], [-6.477, 1.513, 12.45], [-8.985, 3.33, 12.45], [-11.91, -0.908, 12.45], [-14.835, -5.146, 12.45], [-3.97, -0.303, 12.45], [-6.895, -4.54, 12.45], [-9.821, -8.778, 12.45], [-9.403, -2.724, 12.45], [-12.328, -6.962, 12.45], [-5.015, 3.632, 10.599], [0.0, 0.0, 10.599], [-10.447, 1.211, 10.599], [-13.373, -3.027, 10.599], [-2.507, 1.816, 10.599], [-5.433, -2.421, 10.599], [-8.358, -6.659, 10.599], [-7.94, -0.605, 10.599], [-10.865, -4.843, 10.599], [-5.224, 0.605, 9.671], [-7.731, 2.422, 9.671], [-10.656, -1.816, 9.671], [-13.582, -6.054, 9.671], [-2.716, -1.211, 9.671], [-5.642, -5.448, 9.671], [-16.089, -4.238, 9.671], [-8.149, -3.632, 9.671], [-11.074, -7.87, 9.671], [-3.761, 2.724, 7.753], [-6.268, 4.54, 7.753], [-9.194, 0.303, 7.753], [-12.119, -3.935, 7.753], [-1.254, 0.908, 7.753], [-4.179, -3.33, 7.753], [-14.626, -2.119, 7.753], [-6.686, -1.513, 7.753], [-9.612, -5.751, 7.753], [-3.97, -0.303, 6.894], [-6.477, 1.513, 6.894], [-9.403, -2.724, 6.894], [-12.328, -6.962, 6.894], [-8.985, 3.33, 6.894], [-11.91, -0.908, 6.894], [-14.835, -5.146, 6.894], [-6.895, -4.54, 6.894], [-9.821, -8.778, 6.894]]}}, {"contact_thickness": "10 planes", "contact_strains": [0.0041, -0.0289], "area_A2": 143.44, "weight": 0.5, "values": {"electron_barrier_eV": 0.202, "hole_barrier_eV": 1.022, "work_function_of_slab_underside_eV": 3.718, "vacuum_level_change_on_adding_sheet_eV": 1.287, "rigid_work_of_separation_J_per_m2": 1.377, "spacing_between_outer_planes_A": 2.223}, "largest_force_eV_per_A": 0.034, "structure_from_learned_potential": {"cell_A": [[-7.522, 5.448, 0.0], [-11.283, -10.897, 0.0], [0.0, 0.0, 34.458]], "symbols": ["Zr", "Zr", "Se", "Se", "Se", "Se", "Se", "Se", "Zr", "Zr", "Se", "Se", "Se", "Se", "Se", "Se", "Zr", "Zr", "Se", "Se", "Se", "Se", "Se", "Se", "Zr", "Zr", "Se", "Se", "Se", "Se", "Se", "Se", "Zr", "Zr", "Se", "Se", "Se", "Se", "Se", "Se", "Zr", "Zr", "Se", "Se", "Se", "Se", "Se", "Se", "Zr", "Zr", "Se", "Se", "Se", "Se", "Se", "Se", "Mg", "Mg", "Mg", "Mg", "Mg", "Mg", "Mg", "Mg", "Mg", "Mg", "Mg", "Mg", "Mg", "Mg", "Mg", "Mg", "Mg", "Mg", "Mg", "Mg", "Mg", "Mg", "Mg", "Mg", "Mg", "Mg", "Mg", "Mg", "Mg", "Mg", "Mg", "Mg", "Mg", "Mg", "Mg", "Mg", "Mg", "Mg", "Mg", "Mg", "Mg", "Mg", "Mg", "Mg", "Mg", "Mg", "Mg", "Mg", "Mg", "Mg", "Mg", "Mg", "Mg", "Mg", "Mg", "Mg", "Mg", "Mg", "Mg", "Mg", "Mg", "Mg", "Mg", "Mg", "Mg", "Mg", "Mg", "Mg", "Mg", "Mg", "Mg", "Mg", "Mg", "Mg", "Mg", "Mg", "Mg", "Mg", "Mg", "Mg", "Mg", "Mg", "Mg", "Mg", "Mg", "Mg", "Mg", "Mg", "Mg", "Mg"], "positions_A": [[-16.698, -6.606, 25.761], [-14.793, -3.887, 22.755], [-16.724, -5.291, 21.089], [-14.822, -5.438, 27.398], [-16.673, -2.583, 21.193], [-14.834, -2.366, 27.4], [-16.691, -3.893, 24.707], [-14.813, -1.16, 23.826], [-12.94, -6.611, 25.774], [-11.055, -3.898, 22.784], [-12.901, -5.182, 21.062], [-11.069, -5.444, 27.41], [-12.906, -2.378, 21.325], [-11.066, -2.363, 27.434], [-12.94, -3.884, 24.74], [-11.044, -1.173, 23.848], [-12.938, -1.166, 25.82], [-11.052, 1.532, 22.827], [-12.906, 0.247, 21.163], [-11.063, 0.0, 27.458], [-12.938, 2.968, 21.361], [-11.046, 3.103, 27.419], [-12.935, 1.562, 24.786], [-11.048, 4.284, 23.829], [-9.187, -6.615, 25.788], [-7.286, -3.905, 22.809], [-9.149, -5.332, 21.22], [-7.314, -5.452, 27.436], [-9.155, -2.653, 21.133], [-7.284, -2.356, 27.434], [-9.182, -3.9, 24.76], [-7.304, -1.172, 23.848], [-9.174, -1.17, 25.838], [-7.324, 1.529, 22.792], [-9.174, 0.04, 21.27], [-7.287, 0.007, 27.456], [-9.217, 2.827, 21.142], [-7.28, 3.105, 27.395], [-9.171, 1.547, 24.782], [-7.319, 4.273, 23.787], [-5.409, -1.16, 25.819], [-3.531, 1.535, 22.801], [-5.442, 0.24, 21.162], [-3.523, 0.019, 27.44], [-5.431, 2.861, 21.276], [-3.541, 3.096, 27.367], [-5.42, 1.564, 24.75], [-3.525, 4.297, 23.773], [-1.649, -1.159, 25.806], [0.224, 1.525, 22.752], [-1.692, 0.134, 21.152], [0.245, 0.02, 27.406], [-1.649, 2.904, 21.236], [0.214, 3.09, 27.389], [-1.637, 1.552, 24.74], [0.218, 4.278, 23.79], [0.055, 0.043, 19.09], [-2.488, 1.79, 19.019], [-5.449, -2.426, 18.818], [-8.385, -6.683, 18.963], [-4.993, 3.675, 18.868], [-7.944, -0.597, 18.997], [-10.873, -4.854, 19.148], [-10.436, 1.241, 19.196], [-13.391, -3.097, 18.923], [-7.733, 2.462, 18.024], [-2.732, -1.208, 18.01], [-5.639, -5.443, 18.153], [-16.097, -4.234, 18.062], [-5.239, 0.609, 18.162], [-8.17, -3.615, 18.044], [-11.084, -7.864, 17.978], [-10.687, -1.827, 18.001], [-13.571, -6.056, 18.05], [-6.268, 4.54, 16.273], [-1.254, 0.908, 16.273], [-4.179, -3.33, 16.273], [-14.626, -2.119, 16.273], [-3.761, 2.724, 16.273], [-6.686, -1.513, 16.273], [-9.612, -5.751, 16.273], [-9.194, 0.303, 16.273], [-12.119, -3.935, 16.273], [-6.477, 1.513, 15.273], [-8.985, 3.33, 15.273], [-11.91, -0.908, 15.273], [-14.835, -5.146, 15.273], [-3.97, -0.303, 15.273], [-6.895, -4.54, 15.273], [-9.821, -8.778, 15.273], [-9.403, -2.724, 15.273], [-12.328, -6.962, 15.273], [-5.015, 3.632, 13.465], [0.0, 0.0, 13.465], [-10.447, 1.211, 13.465], [-13.373, -3.027, 13.465], [-2.507, 1.816, 13.465], [-5.433, -2.421, 13.465], [-8.358, -6.659, 13.465], [-7.94, -0.605, 13.465], [-10.865, -4.843, 13.465], [-5.224, 0.605, 12.5], [-7.731, 2.422, 12.5], [-10.656, -1.816, 12.5], [-13.582, -6.054, 12.5], [-2.716, -1.211, 12.5], [-5.642, -5.448, 12.5], [-16.089, -4.238, 12.5], [-8.149, -3.632, 12.5], [-11.074, -7.87, 12.5], [-3.761, 2.724, 10.662], [-6.268, 4.54, 10.662], [-9.194, 0.303, 10.662], [-12.119, -3.935, 10.662], [-1.254, 0.908, 10.662], [-4.179, -3.33, 10.662], [-14.626, -2.119, 10.662], [-6.686, -1.513, 10.662], [-9.612, -5.751, 10.662], [-3.97, -0.303, 9.738], [-6.477, 1.513, 9.738], [-9.403, -2.724, 9.738], [-12.328, -6.962, 9.738], [-8.985, 3.33, 9.738], [-11.91, -0.908, 9.738], [-14.835, -5.146, 9.738], [-6.895, -4.54, 9.738], [-9.821, -8.778, 9.738], [-2.507, 1.816, 7.841], [-5.015, 3.632, 7.841], [-7.94, -0.605, 7.841], [-10.865, -4.843, 7.841], [0.0, 0.0, 7.841], [-10.447, 1.211, 7.841], [-13.373, -3.027, 7.841], [-5.433, -2.421, 7.841], [-8.358, -6.659, 7.841], [-2.716, -1.211, 7.0], [-5.224, 0.605, 7.0], [-8.149, -3.632, 7.0], [-11.074, -7.87, 7.0], [-7.731, 2.422, 7.0], [-10.656, -1.816, 7.0], [-13.582, -6.054, 7.0], [-5.642, -5.448, 7.0], [-16.089, -4.238, 7.0]]}, "structure_after_dft": {"cell_A": [[-7.522, 5.448, 0.0], [-11.283, -10.897, 0.0], [0.0, 0.0, 34.458]], "symbols": ["Zr", "Zr", "Se", "Se", "Se", "Se", "Se", "Se", "Zr", "Zr", "Se", "Se", "Se", "Se", "Se", "Se", "Zr", "Zr", "Se", "Se", "Se", "Se", "Se", "Se", "Zr", "Zr", "Se", "Se", "Se", "Se", "Se", "Se", "Zr", "Zr", "Se", "Se", "Se", "Se", "Se", "Se", "Zr", "Zr", "Se", "Se", "Se", "Se", "Se", "Se", "Zr", "Zr", "Se", "Se", "Se", "Se", "Se", "Se", "Mg", "Mg", "Mg", "Mg", "Mg", "Mg", "Mg", "Mg", "Mg", "Mg", "Mg", "Mg", "Mg", "Mg", "Mg", "Mg", "Mg", "Mg", "Mg", "Mg", "Mg", "Mg", "Mg", "Mg", "Mg", "Mg", "Mg", "Mg", "Mg", "Mg", "Mg", "Mg", "Mg", "Mg", "Mg", "Mg", "Mg", "Mg", "Mg", "Mg", "Mg", "Mg", "Mg", "Mg", "Mg", "Mg", "Mg", "Mg", "Mg", "Mg", "Mg", "Mg", "Mg", "Mg", "Mg", "Mg", "Mg", "Mg", "Mg", "Mg", "Mg", "Mg", "Mg", "Mg", "Mg", "Mg", "Mg", "Mg", "Mg", "Mg", "Mg", "Mg", "Mg", "Mg", "Mg", "Mg", "Mg", "Mg", "Mg", "Mg", "Mg", "Mg", "Mg", "Mg", "Mg", "Mg", "Mg", "Mg", "Mg", "Mg"], "positions_A": [[-16.706, -6.6, 25.79], [-14.815, -3.885, 22.789], [-16.736, -5.261, 21.18], [-14.828, -5.404, 27.392], [-16.697, -2.576, 21.232], [-14.842, -2.365, 27.41], [-16.706, -3.882, 24.757], [-14.829, -1.154, 23.835], [-12.95, -6.605, 25.795], [-11.066, -3.879, 22.829], [-12.911, -5.181, 21.139], [-11.077, -5.41, 27.4], [-12.92, -2.395, 21.358], [-11.079, -2.365, 27.436], [-12.955, -3.877, 24.778], [-11.055, -1.164, 23.858], [-12.952, -1.158, 25.83], [-11.072, 1.55, 22.862], [-12.923, 0.263, 21.224], [-11.076, 0.035, 27.44], [-12.948, 2.983, 21.388], [-11.06, 3.097, 27.429], [-12.952, 1.572, 24.816], [-11.059, 4.288, 23.847], [-9.195, -6.608, 25.808], [-7.304, -3.892, 22.826], [-9.166, -5.303, 21.266], [-7.32, -5.415, 27.42], [-9.168, -2.624, 21.194], [-7.298, -2.357, 27.441], [-9.192, -3.89, 24.8], [-7.317, -1.166, 23.86], [-9.187, -1.163, 25.852], [-7.328, 1.546, 22.829], [-9.183, 0.088, 21.315], [-7.3, 0.042, 27.44], [-9.212, 2.841, 21.204], [-7.29, 3.098, 27.41], [-9.187, 1.555, 24.819], [-7.323, 4.278, 23.814], [-5.422, -1.152, 25.836], [-3.544, 1.541, 22.829], [-5.45, 0.246, 21.238], [-3.535, 0.048, 27.429], [-5.445, 2.874, 21.311], [-3.547, 3.094, 27.387], [-5.425, 1.571, 24.792], [-3.539, 4.3, 23.797], [-1.659, -1.157, 25.828], [0.204, 1.546, 22.796], [-1.687, 0.134, 21.218], [0.233, 0.049, 27.402], [-1.662, 2.922, 21.274], [0.206, 3.087, 27.4], [-1.656, 1.557, 24.782], [0.212, 4.286, 23.808], [0.053, 0.038, 19.136], [-2.479, 1.784, 19.04], [-5.433, -2.431, 18.839], [-8.378, -6.676, 19.005], [-4.982, 3.678, 18.901], [-7.935, -0.601, 19.047], [-10.891, -4.865, 19.181], [-10.423, 1.244, 19.184], [-13.39, -3.099, 18.936], [-7.723, 2.452, 17.998], [-2.713, -1.202, 17.974], [-5.633, -5.448, 18.132], [-16.097, -4.241, 18.019], [-5.225, 0.604, 18.12], [-8.168, -3.63, 18.016], [-11.081, -7.867, 17.967], [-10.678, -1.828, 17.982], [-13.568, -6.055, 18.007], [-6.268, 4.54, 16.257], [-1.254, 0.908, 16.257], [-4.179, -3.33, 16.257], [-14.626, -2.119, 16.257], [-3.761, 2.724, 16.257], [-6.686, -1.513, 16.257], [-9.612, -5.751, 16.257], [-9.194, 0.303, 16.257], [-12.119, -3.935, 16.257], [-6.477, 1.513, 15.24], [-8.985, 3.33, 15.24], [-11.91, -0.908, 15.24], [-14.835, -5.146, 15.24], [-3.97, -0.303, 15.24], [-6.895, -4.54, 15.24], [-9.821, -8.778, 15.24], [-9.403, -2.724, 15.24], [-12.328, -6.962, 15.24], [-5.015, 3.632, 13.428], [0.0, 0.0, 13.428], [-10.447, 1.211, 13.428], [-13.373, -3.027, 13.428], [-2.507, 1.816, 13.428], [-5.433, -2.421, 13.428], [-8.358, -6.659, 13.428], [-7.94, -0.605, 13.428], [-10.865, -4.843, 13.428], [-5.224, 0.605, 12.493], [-7.731, 2.422, 12.493], [-10.656, -1.816, 12.493], [-13.582, -6.054, 12.493], [-2.716, -1.211, 12.493], [-5.642, -5.448, 12.493], [-16.089, -4.238, 12.493], [-8.149, -3.632, 12.493], [-11.074, -7.87, 12.493], [-3.761, 2.724, 10.638], [-6.268, 4.54, 10.638], [-9.194, 0.303, 10.638], [-12.119, -3.935, 10.638], [-1.254, 0.908, 10.638], [-4.179, -3.33, 10.638], [-14.626, -2.119, 10.638], [-6.686, -1.513, 10.638], [-9.612, -5.751, 10.638], [-3.97, -0.303, 9.733], [-6.477, 1.513, 9.733], [-9.403, -2.724, 9.733], [-12.328, -6.962, 9.733], [-8.985, 3.33, 9.733], [-11.91, -0.908, 9.733], [-14.835, -5.146, 9.733], [-6.895, -4.54, 9.733], [-9.821, -8.778, 9.733], [-2.507, 1.816, 7.823], [-5.015, 3.632, 7.823], [-7.94, -0.605, 7.823], [-10.865, -4.843, 7.823], [0.0, 0.0, 7.823], [-10.447, 1.211, 7.823], [-13.373, -3.027, 7.823], [-5.433, -2.421, 7.823], [-8.358, -6.659, 7.823], [-2.716, -1.211, 6.972], [-5.224, 0.605, 6.972], [-8.149, -3.632, 6.972], [-11.074, -7.87, 6.972], [-7.731, 2.422, 6.972], [-10.656, -1.816, 6.972], [-13.582, -6.054, 6.972], [-5.642, -5.448, 6.972], [-16.089, -4.238, 6.972]]}}], "notes_on_the_results": {"notes": ["in the slab's own method the sheet's conduction edge lies at −0.06 eV from the Fermi level, so with 0.1 eV of smearing electrons enter that band and hold the Fermi level there; the electron barrier uses HSE06's edge with its spin–orbit shift, which lies at +0.26 eV from that one", "a bond in the sheet has changed by over 10%, so the barriers only say where the free sheet's edges would lie"]}, "run_times": ["starting structure from the learned potential PET-MAD, 2 runs (128 to 146 atoms): 71 to 87 s each on 16 vCPUs (AMD EPYC).", "r²SCAN+rVV10 relaxation in our DFT code, 2 runs (128 to 146 atoms): 949 to 1,833 s each on 60 vCPUs (Intel Xeon).", "r²SCAN+rVV10 single point in our DFT code, 2 runs (128 to 146 atoms): 169 to 200 s each on 60 vCPUs (AMD EPYC, Intel Xeon).", "r²SCAN+rVV10 single points on the whole and its two parts in our DFT code, 2 runs (128 to 146 atoms): 194 to 279 s each on 60 vCPUs (AMD EPYC, Intel Xeon).", "single point in r²SCAN+rVV10, in our DFT code, 2 runs (72 to 90 atoms): 40 to 66 s each on 16 vCPUs (AMD EPYC, Intel Xeon)."]}